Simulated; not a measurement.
{"formula": "CaBiMgO4", "space_group": "Imma", "property": "electric field gradients and quadrupole couplings", "method": {"name": "r²SCAN", "program": "dft", "known_error": "In our tests on 74 crystals, 83 quadrupole couplings of various elements lay typically 10% from the measured ones, and within 25% four times in five, though small ones can be far off."}, "notes": ["The gradients are for atoms at rest. Vzz is the tensor's principal value of largest size. A coupling is the size of eQVzz/h, for the isotope's tabulated quadrupole moment Q (Stone, IAEA, INDC(NDS)-0833, 2021, and for Bi arXiv:2503.19488). A site's number counts its element's sites in the structure's order. The gradients are calculated with harder PAW data than usual, which can change the gradients at elements other than Bi by about a tenth.", "Spin–orbit coupling is left out, which can move the gradients at and beside Bi. In our tests it moved some heavy elements' by next to nothing, and Bi's in Bi₂Se₃ by over half."], "caution": "Some of these results are doubtful; see the notes after them.", "values": {"sites": {"Ca": {"Vzz_1e21_V_per_m2": 1.58, "asymmetry": 0.8, "isotope": "43Ca", "quadrupole_coupling_size_MHz": 1.56, "highest_NQR_line_MHz": 0.31}, "Bi": {"Vzz_1e21_V_per_m2": -26.4, "asymmetry": 0.66, "Vzz_axis": "towards a neighbouring O", "isotope": "209Bi", "quadrupole_coupling_size_MHz": 270, "highest_NQR_line_MHz": 43.3}, "Mg": {"Vzz_1e21_V_per_m2": -0.72, "asymmetry": 0.22, "isotope": "25Mg", "quadrupole_coupling_size_MHz": 3.47, "highest_NQR_line_MHz": 1.03}, "O1": {"Vzz_1e21_V_per_m2": 7.8, "asymmetry": 0.27, "isotope": "17O", "quadrupole_coupling_size_MHz": 4.83, "highest_NQR_line_MHz": 1.43}, "O2": {"Vzz_1e21_V_per_m2": 7.59, "asymmetry": 0.52, "isotope": "17O", "quadrupole_coupling_size_MHz": 4.7, "highest_NQR_line_MHz": 1.35}}}, "structure": {"cell": {"a": 6.532, "b": 6.873, "c": 8.967}, "sites": [["Ca", "4e", 0, 0.25, 0.6326], ["Bi", "4a", 0, 0, 0], ["Mg", "4c", 0.25, 0.25, 0.25], ["O", "8h", 0, 0.0385, 0.244], ["O", "8i", 0.2226, 0.25, 0.0118]], "relaxed_in": "r²SCAN", "starting_structure": "a calculated one from the Alexandria database"}, "ground_state": {"method": "r²SCAN", "program": "dft", "energy_above_hull_meV_per_atom": 141, "magnetic_order": "none"}, "notes_on_the_results": {"notes": ["By Löwdin's projections, Bi's p orbital along the axis of Vzz holds 0.60 electrons, and the two across it 0.56 each on average. These counts move charge from anions to cations, so they compare only between sites with like neighbours, and to about 0.03 electron. In our tests an imbalance of under 0.2 electron followed the gradient poorly.", "At Ca, Mg, O1 and O2, a coarser mesh of k-points may change the gradient by up to a quarter, or by 0.04 × 10²¹ V/m² where it is small.", "Where the asymmetry is near 1, Vzz's sign and axis say little.", "The remaining notes are on the crystal's structure and ground state.", "By the formula's charges, its Bi has a partly filled s shell, so in the real crystal those ions may split into two valences and open a gap. In our tests BaBiO₃, SrBiO₃ and BiO₂ were metals with one Bi site, but had gaps in lower forms with two."]}, "run_times": {"this_property": ["r²SCAN single point with electric field gradients, 2 runs (14 atoms, 800 eV cutoff): 13 s (8×8×8 k-mesh) and 74 s (10×10×10 k-mesh) on 16 vCPUs.", "r²SCAN single point (14 atoms, 8×8×8 k-mesh): 14 s on 16 vCPUs (Intel Xeon).", "Together these used 27 vCPU-minutes."]}}